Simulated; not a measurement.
{"formula": "CaPt3Ga4", "space_group": "P4/mmm", "property": "orbital make-up of the electronic states", "method": {"name": "r²SCAN, with Löwdin's projections of the states", "program": "our DFT code", "known_error": "In our tests on 61 crystals, our DFT code and VASP agreed within 0.05 eV on a centre and 1 point on a share nine times in ten, but another choice of orbitals often changes a share by 10 to 60% of itself, and typically moves a centre by 0.1 eV, or by 0.3 for an early metal's d and 0.7 for a metal's p."}, "notes": ["Our DFT code projects the states on free atoms' orbitals, made orthogonal by Löwdin's method, and our own script averages over energy, so counts and shares are approximate.", "A shell's centre is the mean energy of the middle 80% of its filled states, over all its element's atoms, and its marks are the means around their 10% and 90% points. Its count includes its share of the bonds, so a formally empty shell has one too.", "Energies are from the Fermi level, and states are counted down to −12 eV, or −17 for Ga 4s and Ga 4p. A shell may have gaps between its marks, so its centre is a mean and needn't be a level. Weight in a distant band can pull a mark far out, and the centre too.", "Densities of states are of both spins, and are converged to about 5%, except beside narrow peaks and in dips. Those at the Fermi level are averaged over about 0.1 eV, so beside a steep edge they take in its tail.", "The rest of the states lies in shells that aren't named, such as most elements' outer s, or in no orbital, as between the atoms. Most metals' empty p shells aren't projected on, so their neighbours' counts and shares take in part of that weight.", "The empty d shell of Ca is projected on for the shares, and not for the counts.", "The d shell of Ca is wide enough to take in part of the neighbours' states, so its weight at the Fermi level can be too high.", "These states are calculated without spin–orbit coupling, which would split Pt 5d."], "values": {"filled_shells": {"Pt 5d": {"electrons_per_atom": 9.0, "centre_eV": -3.76, "lower_mark_eV": -5.5, "upper_mark_eV": -2.1}, "Ga 4s": {"electrons_per_atom": 1.2, "centre_eV": -6.87, "lower_mark_eV": -9.8, "upper_mark_eV": -1.6}, "Ga 4p": {"electrons_per_atom": 2.1, "centre_eV": -3.98, "lower_mark_eV": -8.2, "upper_mark_eV": -0.5}}, "states_at_the_fermi_level_per_eV_per_atom": 0.42, "mean_states_per_eV_per_atom_in_ranges_from_the_fermi_level": {"−1.5 to 0 eV": 0.4, "−0.3 to 0 eV": 0.45, "0 to 0.3 eV": 0.4, "0 to 1.5 eV": 0.38}, "shares_at_the_fermi_level_percent": {"Ga 4p": 43, "Pt 5d": 25, "Ca 3d": 11, "Ga 4s": 9, "the rest": 13}, "states_at_the_fermi_level_per_eV_per_atom_of_its_element": {"Ca 3d": 0.39, "Pt 5d": 0.28, "Ga 4s": 0.073, "Ga 4p": 0.36}}, "structure": {"cell": {"a": 4.175, "c": 8.474}, "sites": [["Ca", "1a", 0, 0, 0], ["Pt", "1b", 0, 0, 0.5], ["Pt", "2h", 0.5, 0.5, 0.1575], ["Ga", "4i", 0, 0.5, 0.3235]], "relaxed_in": "r²SCAN", "starting_structure": "a calculated one from the Alexandria database"}, "ground_state": {"method": "r²SCAN", "program": "our DFT code", "energy_above_hull_meV_per_atom": 45, "magnetic_order": "none"}, "notes_on_the_results": {"notes": ["Within 1.5 eV of the Fermi level the density of states, per eV and atom and averaged over about 0.1 eV, is highest (0.46) at −0.15 eV. Within 1.5 eV of the Fermi level it is lowest (0.33) at the upper end of that range."]}, "run_times": {"this_property": ["Our DFT code, r²SCAN single point with density of states, 2 runs (8 atoms, 405 k-points, 2,048-point k-mesh for the density of states): 13 s each on 16 vCPUs (AMD EPYC).", "Of these, the runs added for the analysis of the shells (methods run: r²SCAN) used 3.5 vCPU-minutes.", "Of these, the runs added for the analysis of the Fermi level (methods run: r²SCAN) used 3.5 vCPU-minutes.", "A calculation may also rest on runs that weren't added for it."]}}